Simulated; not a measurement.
{"formula": "TaVTe3", "space_group": "C2/m", "property": "one free layer's structure and bands, and the energy to peel it off the crystal", "method": {"name": "r²SCAN+rVV10", "program": "dft", "known_error": "Layers with moments or a Hubbard U are all but untested against measurement, and in our tests of r²SCAN+rVV10 on others its exfoliation energies lay within the wide scatter of measurements for three crystals and 35% under the one measurement for a fourth, and of gapless layers only graphene has been compared, whose work function it put 0.3 eV too low."}, "notes": ["The layer's values leave out spin–orbit coupling.", "The free layer keeps the order of spins that it has within the crystal, and no other was tried.", "r²SCAN can give a metal moments that the real one lacks, so the layer's may be false, and so may the bands that it has with them.", "The shortest contact between the crystal's layers is Te–Te.", "The layer was relaxed with about 14 Å of vacuum between its images, keeping its symmetry, and wasn't tested for distortions or unstable vibrations. Its cell is converged to about 0.3% by its stress, with any steps made between relaxations in fixed cells.", "The space group and the ground state are the bulk crystal's, as are the sizes of the errors in the later notes, though their warnings about the method hold for the layer too.", "The remaining notes are on the crystal's structure and ground state.", "r²SCAN+rVV10 can give a metal moments that are too large, or that the real one lacks, and can choose the wrong order."], "caution": "The crystal's structure or ground state is in some doubt; see the notes after the results.", "structure": {"free_layer": {"layer_group_in_its_standard_setting": "c2/m11", "cell": {"a": 3.436, "b": 20.328, "gamma": 90.0}, "columns": ["element", "x", "y", "height_Å", "moment_within_its_sphere_μB"], "atoms": [["Ta", 0.0, 0.9285, -0.23, 0.19], ["Ta", 0.5, 0.4285, -0.23, -0.19], ["Ta", 0.0, 0.0715, 0.23, -0.19], ["Ta", 0.5, 0.5715, 0.23, 0.19], ["V", 0.0, 0.3086, -0.645, 0.9], ["V", 0.5, 0.8086, -0.645, -0.9], ["V", 0.0, 0.6914, 0.645, -0.9], ["V", 0.5, 0.1914, 0.645, 0.9], ["Te", 0.0, 0.8495, -2.506, 0.06], ["Te", 0.5, 0.3495, -2.506, -0.06], ["Te", 0.0, 0.5132, -1.735, 0.0], ["Te", 0.5, 0.0132, -1.735, 0.0], ["Te", 0.0, 0.1822, -1.42, -0.05], ["Te", 0.5, 0.6822, -1.42, 0.05], ["Te", 0.0, 0.8178, 1.42, 0.05], ["Te", 0.5, 0.3178, 1.42, -0.05], ["Te", 0.0, 0.4868, 1.735, 0.0], ["Te", 0.5, 0.9868, 1.735, 0.0], ["Te", 0.0, 0.1505, 2.506, -0.06], ["Te", 0.5, 0.6505, 2.506, 0.06]], "relaxed_in": "r²SCAN+rVV10"}, "bulk_crystal": {"cell": {"a": 14.612, "b": 3.473, "c": 12.592, "beta": 126.2}, "sites": [["Ta", "4i", 0.0873, 0, 0.1427], ["V", "4i", 0.2625, 0, 0.6157], ["Te", "4i", 0.0861, 0, 0.3628], ["Te", "4i", 0.3233, 0, 0.3042], ["Te", "4i", 0.3939, 0, 0.0245]], "relaxed_in": "r²SCAN+rVV10", "starting_structure": "a calculated one, made by putting other elements into a structure from the Materials Project or the Crystallography Open Database and relaxing it with the learned potential PET-OMat"}}, "values": {"exfoliation_energy_meV_per_Å2": 22.0, "exfoliation_energy_meV_per_atom": 78, "layer_band_gap_eV": 0.0, "layer_work_function_eV": 4.69, "layer_magnetic_order": "antiferromagnetic", "layer_thickness_between_outermost_nuclei_Å": 5.01, "layer_strain_when_freed_percent": {"least": -1.1, "greatest": 0.0}, "layer_spacing_in_the_crystal_Å": 7.31, "shortest_contact_between_layers_Å": 3.87}, "ground_state": {"method": "r²SCAN+rVV10", "program": "dft", "energy_above_hull_meV_per_atom": 91, "magnetic_order": "antiferromagnetic"}, "notes_on_the_results": {"notes": ["The layer's bands touch or nearly do, so in this method any gap is under 0.05 eV.", "The cell given is the layer's magnetic one, with 2 times the area of its chemical cell.", "The remaining notes are on the crystal's structure and ground state.", "The ground state's bands, in r²SCAN+rVV10, touch or overlap only slightly, and that functional can close a real gap.", "Spin–orbit coupling takes the ground state's density of states at the Fermi level from 0.13 to 0.16 per eV per atom."]}, "run_times": {"this_property": ["r²SCAN+rVV10 single point, 11 runs (20 atoms, spin-polarised): from 36 s (48 k-points, cell with vacuum) to 4.9 min (432 k-points) on 16 vCPUs, summing to 25 min.", "r²SCAN+rVV10 relaxation in a fixed cell, 5 runs (20 atoms, 48 k-points, spin-polarised, cell with vacuum): from 51 s (5 steps) to 93 s (6 steps) on 16 vCPUs (Intel Xeon), summing to 5.9 min.", "r²SCAN+rVV10 single point with band energies, 2 runs (20 atoms, 48 k-points, spin-polarised, cell with vacuum): 96 s (bands at 23 k-points) and 2.7 min (bands at 97 k-points) on 16 vCPUs (Intel Xeon).", "Together these used 9.4 vCPU-hours."]}}